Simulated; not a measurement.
{"formula": "Au9Sn", "space_group": "C2/m", "property": "relaxed structure and formation energy", "method": {"name": "r²SCAN", "program": "dft", "known_error": "On alloys and other crystals with few anions or none in our tests, it missed measured formation enthalpies by 0.05 eV per atom and volumes by 1.5% on average. Its competing phases and elements may have used any of our builds. Put on one zero, their energies agreed within 0.13 meV per atom in nine of ten, but about one magnetic run in fifty ended in another state."}, "notes": ["A learned potential took the relaxation's first steps, and DFT finished it. No distortion of lower symmetry was looked for, except any that an order of spins or orbitals brings, so the crystal may be unstable against one.", "The values with spin–orbit coupling rest on a further run, with no atom moved. All the others leave it out.", "The hull is built from a list of measured and predicted phases of these elements, in the same method. Most of those were relaxed by a learned potential and then loosely by DFT, which in a few left the potential's cell as it was.", "In our tests the cohesive energies of 22 transition metals missed by 0.4 eV per atom on average, and a compound carries its elements' errors in proportion.", "The states at the Fermi level are averaged over about 0.1 eV.", "A label such as Au1 counts that element's sites, in the structure's order.", "The formation energy is relative to fcc Au and grey Sn.", "Our list of phases has no other structure of this formula, so none was compared.", "r²SCAN puts grey tin, the reference for Sn, about 0.1 eV per atom too far below white tin, the metal (against the real difference in Mehl et al., arXiv:2010.07168). So a metal's formation energy can be about 0.1 eV too high for each Sn atom, as our fit to measured intermetallics also finds, with a wide scatter. That changes its energy above the hull only where elemental Sn is a competing phase."], "structure": {"cell": {"a": 9.387, "b": 4.182, "c": 9.223, "beta": 88.4}, "sites": [["Au", "2a", 0, 0, 0], ["Au", "4i", 0.1004, 0, 0.2936], ["Au", "4i", 0.2015, 0, 0.6034], ["Au", "4i", 0.2983, 0, 0.9021], ["Au", "4i", 0.4, 0, 0.1958], ["Sn", "2d", 0, 0.5, 0.5]], "relaxed_in": "r²SCAN", "before_relaxation": {"source": "a calculated one, made by putting other elements into a structure from the Materials Project or the Crystallography Open Database and relaxing it with the learned potential PET-OMat", "space_group": "C2/m", "cell": {"a": 9.665, "b": 4.164, "c": 9.214, "beta": 90.65}, "sites": [["Au", "2a", 0, 0, 0], ["Au", "4i", 0.1022, 0, 0.2932], ["Au", "4i", 0.2015, 0, 0.6023], ["Au", "4i", 0.2965, 0, 0.9018], ["Au", "4i", 0.4019, 0, 0.1961], ["Sn", "2d", 0, 0.5, 0.5]]}}, "values": {"formation_energy_eV_per_atom": 0.006, "energy_above_hull_meV_per_atom": 32, "cohesive_energy_eV_per_atom": 3.4, "band_gap_eV": 0.0, "states_at_fermi_level_per_eV_per_atom": 0.29, "unenhanced_sommerfeld_coefficient_mJ_per_K2_per_mol_of_atoms": 0.69, "density_g_per_cm3": 17.36, "volume_Å3_per_atom": 18.09, "magnetic_order": "none", "formation_energy_with_spin_orbit_eV_per_atom": 0.012, "band_gap_with_spin_orbit_eV": 0.0, "states_at_fermi_level_with_spin_orbit_per_eV_per_atom": 0.3, "dimensions_of_bonding": 3, "is_polar": false, "nearest_neighbours_Å": {"Au–Au": 2.89, "Au–Sn": 2.93}, "neighbours": {"Au1": "12 Au at 2.89 to 2.98 Å [cuboctahedron]", "Au2": "10 Au at 2.89 to 3.04 Å and 2 Sn at 2.96 Å [cuboctahedron]", "Au3": "9 Au at 2.92 to 3.04 Å and 3 Sn (1 at 2.93 and 2 at 2.99 Å) [cuboctahedron]", "Au4": "12 Au at 2.89 to 2.98 Å [cuboctahedron]", "Au5": "11 Au at 2.90 to 2.97 Å and 1 Sn at 2.98 Å [cuboctahedron]", "Sn": "12 Au at 2.93 to 2.99 Å [cuboctahedron]"}, "lowest_mixture_of_other_formulas": [{"formula": "Au", "share_of_atoms": 0.8}, {"formula": "AuSn", "space_group": "P6_3/mmc", "share_of_atoms": 0.2, "formation_energy_eV_per_atom": -0.13, "structure_is_from": "the Materials Project"}], "energy_above_that_mixture_meV_per_atom": 32}, "notes_on_the_results": {"notes": ["No lower state came from starting with parallel spins."]}, "run_times": {"relaxation_and_ground_state": ["The learned potential PET-MAD, first guess at the structure, which DFT may not use (10 atoms): 21 s on 4 vCPUs (Intel Xeon).", "r²SCAN single point, 5 runs (10 atoms): from 8 s (180 k-points, light settings) to 54 s (576 k-points) on 4 vCPUs, summing to 2.0 min.", "r²SCAN relaxation (10 atoms, 192 k-points, 7 steps): 37 s on 4 vCPUs (AMD EPYC).", "r²SCAN relaxation (10 atoms, 576 k-points, 7 steps): 4 s on one H100 GPU.", "r²SCAN single point with band energies (10 atoms, 288 k-points, bands at 347 k-points): 15 s on 16 vCPUs (AMD EPYC).", "r²SCAN single point with density of states (10 atoms, 108 k-points, 864-point k-mesh for the density of states): 42 s on 4 vCPUs (Intel Xeon 6975P-C).", "r²SCAN+SOC single point with density of states (10 atoms, 108 k-points, 864-point k-mesh for the density of states): 5 s on one H100 GPU.", "Together these used 19 vCPU-minutes and 9 s of an H100."]}}